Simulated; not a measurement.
{"formula": "LaHfCuAs3", "space_group": "P2_1/m", "property": "orbital make-up of the electronic states", "method": {"name": "r²SCAN, with Löwdin's projections of the states", "program": "our DFT code", "known_error": "In our tests on 61 crystals, our DFT code and VASP agreed within 0.05 eV on a centre and 1 point on a share nine times in ten, but another choice of orbitals often changes a share by 10 to 60% of itself, and typically moves a centre by 0.1 eV, or by 0.3 for an early metal's d and 0.7 for a metal's p."}, "notes": ["Our DFT code projects the states on free atoms' orbitals, made orthogonal by Löwdin's method, and our own script averages over energy, so counts and shares are approximate.", "A shell's centre is the mean energy of the middle 80% of its filled states, over all its element's atoms, and its marks are the means around their 10% and 90% points. Its count includes its share of the bonds, so a formally empty shell has one too.", "Energies are from the Fermi level, and states are counted down to −12 eV, or −17 for La 5d, Hf 5d, As 4s and As 4p. A shell may have gaps between its marks, so its centre is a mean and needn't be a level. Weight in a distant band can pull a mark far out, and the centre too.", "Densities of states are of both spins, and are converged to about 5%, except beside narrow peaks and in dips. Those at the Fermi level are averaged over about 0.1 eV, so beside a steep edge they take in its tail.", "The rest of the states lies in shells that aren't named, such as most elements' outer s, or in no orbital, as between the atoms. Most metals' empty p shells aren't projected on, so their neighbours' counts and shares take in part of that weight.", "The d shell of La is wide enough to take in part of the neighbours' states, so its weight in the filled states and at the Fermi level can be too high.", "The f shell of La is empty in the free atom, so its count is mixed in from other states, and its weight in the filled states and at the Fermi level depends much on the projection.", "These states are calculated without spin–orbit coupling, which would split Hf 5d."], "values": {"filled_shells": {"La 5d": {"electrons_per_atom": 2.0, "centre_eV": null, "lower_mark_eV": null, "upper_mark_eV": -0.7}, "La 4f": {"electrons_per_atom": 0.2, "centre_eV": -1.39, "lower_mark_eV": -4.8, "upper_mark_eV": -0.2}, "Hf 5d": {"electrons_per_atom": 2.8, "centre_eV": null, "lower_mark_eV": null, "upper_mark_eV": -0.9}, "Cu 3d": {"electrons_per_atom": 9.7, "centre_eV": -3.0, "lower_mark_eV": -4.1, "upper_mark_eV": -1.5}, "As 4s": {"electrons_per_atom": 1.6, "centre_eV": -10.52, "lower_mark_eV": -11.4, "upper_mark_eV": -7.7}, "As 4p": {"electrons_per_atom": 3.8, "centre_eV": -2.44, "lower_mark_eV": -4.5, "upper_mark_eV": -0.6}}, "states_at_the_fermi_level_per_eV_per_atom": 0.38, "mean_states_per_eV_per_atom_in_ranges_from_the_fermi_level": {"−1.5 to 0 eV": 0.65, "−0.3 to 0 eV": 0.51, "0 to 0.3 eV": 0.29, "0 to 1.5 eV": 0.21}, "shares_at_the_fermi_level_percent": {"As 4p": 59, "Cu 3d": 12, "Hf 5d": 11, "La 5d": 10, "La 4f": 4, "As 4s": 1, "the rest": 4}, "states_at_the_fermi_level_per_eV_per_atom_of_its_element": {"La 5d": 0.22, "La 4f": 0.079, "Hf 5d": 0.24, "Cu 3d": 0.27, "As 4s": 0.007, "As 4p": 0.45}}, "structure": {"cell": {"a": 8.1, "b": 3.934, "c": 8.8, "beta": 105.51}, "sites": [["La", "2e", 0.1934, 0.25, 0.2401], ["Hf", "2e", 0.6732, 0.25, 0.1535], ["Cu", "2e", 0.0859, 0.25, 0.5888], ["As", "2e", 0.1058, 0.25, 0.8697], ["As", "2e", 0.5528, 0.25, 0.8322], ["As", "2e", 0.7698, 0.25, 0.4741]], "relaxed_in": "r²SCAN", "starting_structure": "a calculated one from the Alexandria database"}, "ground_state": {"method": "r²SCAN", "program": "our DFT code", "energy_above_hull_meV_per_atom": 23, "magnetic_order": "none"}, "notes_on_the_results": {"notes": ["Part of La 5d lies far down, among the s bands, which pull its lower mark down to −9.5 eV, and can pull its centre too, which comes out at −2.96 eV, so neither is given as a value.", "Part of Hf 5d lies far down, among the s bands, which pull its lower mark down to −8.8 eV, and can pull its centre too, which comes out at −2.87 eV, so neither is given as a value.", "Within 1.5 eV of the Fermi level the density of states, per eV and atom and averaged over about 0.1 eV, is highest (0.87) at −1.35 eV. Within 1.5 eV of the Fermi level it is lowest (0.12) at +0.85 eV."]}, "run_times": {"this_property": ["Our DFT code, r²SCAN single point with density of states (12 atoms, 225 k-points, 1,224-point k-mesh for the density of states): 36 s on 16 vCPUs (AMD EPYC)."]}}